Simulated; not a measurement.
{"material": "HfO2 with Li on 6.25% of the cation sites and compensating vacancies on 4.69% of the O sites, stress-free", "wanted": "its permittivity, stiffness and piezoelectric constants", "series": ["Fluorite oxides with 2 Li on cation sites and 3 anion vacancies, in a cell of 32 formula units, stress-free: the host changes", "HfO2 with 2 X on cation sites and 3 anion vacancies, in a cell of 32 formula units, stress-free: the element X changes"], "method": "Plane-wave PAW DFT in our DFT code, at 0 K, in a neutral periodic cell of 32 formula units, Hf30Li2O61, with a smooth cutoff centred at 570 eV (510 in HSE06). Structures were searched with the learned potential PET-MAD, and relaxed on the forces of r²SCAN+rVV10. The cations are in one fixed quasi-random arrangement. Vacancies and guest anions are on the lowest sites that a search of each stress-free phase found. The search for the tetragonal phase leans against forms in which Hf and Zr lose their eighth bond, so such a form can lie lower. The cell's edges are relaxed and its angles held, but for the monoclinic one. Values in r²SCAN, PBEsol, LDA and HSE06 are each relaxed again in that functional, on its own lattice. Gaps are between the last filled and the first empty level on four k-points that include Γ, after a search for lower electronic states. Optical permittivities and Born charges are by perturbation theory, on k-points that our DFT code refines. The ions' harmonic response, the stiffness and the Berry phases are by finite differences on the k-point (¼, ¼, ¼), and in HSE06 on those four points.", "definitions": "Permittivities are relative and at fixed strain, stiffnesses are at fixed field, and piezoelectric constants are the proper ones. All are those of one domain, with no part from moving walls, hopping defects or a change of phase. Axes 1, 2 and 3 are x, y and z, which lie along or near each cell's a, b and c. In the polar phase a is the long axis, and c points along the polarisation as counted from the fluorite structure. The tetragonal phase has a cell like the fluorite's, and its fourfold axis is that of its largest shift, which is usually a. d33f is along c, with the plane across it clamped. A mean is a third of the trace. The effective polar frequency is that at which one vibration with all the Born charges' strength would give the ions' part of the permittivity. The shifts are means along axis 3, for a field or a strain along it, and linearity is tested only there. Coordinations are Hoppe's effective ones.", "known_errors": ["Mean errors of r²SCAN+rVV10 against measurements at room temperature, with marks that were set beforehand: monoclinic and polar fluorites' static permittivity, 17% on 4 values (mark 25%); bulk yttria-stabilised zirconia's static permittivity, 21% on 4 values (mark 20%) and 44% on 1 change with doping, which misses; doped tetragonal and cubic films' static permittivity, 41% on 6 values (mark 25%), which misses; yttria-stabilised zirconia's optical permittivity, 9% on 1 value (mark 10%).", "For HfO2 and its alloys alone, the sizes were off by these amounts: static permittivity −31 to +145% (8 values).", "For ZrO2 and its alloys alone, the sizes were off by these amounts: static permittivity −11 to +27% (6 values); optical permittivity +9% (1 value).", "Laboratories differ by up to about half on these permittivities. Stiffnesses, piezoelectric constants, strained films and uncompensated vacancies weren't checked against measurements.", "Against denser k-meshes, in one or two doped cells, the semilocal permittivities, stiffnesses and e33 moved by 0.2% at most, and the shears' e by under 2%, but the one k-point splits tetragonal HfO2's two equal principal values by up to 6%.", "In 16 polar cells VASP, along our DFT code's patterns of shifts, differed on average by 2.9% in the ions' part of ε33, 3.7% in e33 and 0.6% in C33.", "In 3 doped hafnias, the standard deviation between two or three quasi-random arrangements was 0 to 2% in the monoclinic phase's mean static permittivity, 1 to 5% in the polar one's, 18 to 39% in the tetragonal one's and 7 to 43% in e33.", "In 5 doped zirconias, the standard deviation between two or three quasi-random arrangements was 0 to 1% in the monoclinic phase's mean static permittivity, 1 to 10% in the polar one's, 2 to 7% in the tetragonal one's and 3 to 32% in e33."], "doubts": ["Some of these results are doubtful; see the notes after them."], "phases": {"polar orthorhombic (Pca2₁)": {"mean_static_permittivity": {"r²SCAN+rVV10": 23.7, "r²SCAN": 26.0, "PBEsol": 25.7, "LDA": 23.6, "HSE06": 22.9}, "static_permittivity_11_22_33": {"r²SCAN+rVV10": [19.5, 23.1, 28.4], "r²SCAN": [20.9, 24.5, 32.5], "PBEsol": [21.3, 25.5, 30.4], "LDA": [19.1, 23.5, 28.3], "HSE06": [19.0, 22.7, 27.1]}, "mean_optical_permittivity": {"r²SCAN+rVV10": 4.55, "r²SCAN": 4.52, "PBEsol": 4.92, "LDA": 4.95, "HSE06": 4.24}, "e33_C_per_m2": {"r²SCAN+rVV10": -0.46, "PBEsol": -0.52, "LDA": -0.38, "HSE06": -0.46}, "e31_C_per_m2": {"r²SCAN+rVV10": 0.59, "PBEsol": 0.78, "LDA": 0.64, "HSE06": -0.07}, "e32_C_per_m2": {"r²SCAN+rVV10": -1.18, "PBEsol": -1.24, "LDA": -0.96, "HSE06": -1.11}, "e15_C_per_m2": {"r²SCAN+rVV10": 0.34, "PBEsol": 0.44, "LDA": 0.23, "HSE06": 0.15}, "e24_C_per_m2": {"r²SCAN+rVV10": 0.87, "PBEsol": 0.97, "LDA": 0.85, "HSE06": 0.68}, "d33_pm_per_V": {"r²SCAN+rVV10": -1.0, "PBEsol": -2.0, "LDA": -0.8, "HSE06": -0.5}, "d31_pm_per_V": {"r²SCAN+rVV10": 6.9, "PBEsol": 12.3, "LDA": 4.1, "HSE06": 2.1}, "d32_pm_per_V": {"r²SCAN+rVV10": -5.3, "PBEsol": -7.7, "LDA": -3.7, "HSE06": -3.5}, "d15_pm_per_V": {"r²SCAN+rVV10": 8.4, "PBEsol": 16.1, "LDA": 3.6, "HSE06": 3.5}, "d24_pm_per_V": {"r²SCAN+rVV10": 14.9, "PBEsol": 21.9, "LDA": 12.6, "HSE06": 10.1}, "d33f_pm_per_V": {"r²SCAN+rVV10": -0.96, "PBEsol": -1.15, "LDA": -0.86, "HSE06": -1.06}, "C11_C22_C33_GPa": {"r²SCAN+rVV10": [306, 384, 400], "PBEsol": [284, 364, 380], "LDA": [328, 387, 399], "HSE06": [299, 382, 398]}, "C23_C13_C12_GPa": {"r²SCAN+rVV10": [130, 105, 137], "PBEsol": [125, 105, 134], "LDA": [135, 112, 141], "HSE06": [125, 95, 123]}, "C44_C55_C66_GPa": {"r²SCAN+rVV10": [71, 62, 85], "PBEsol": [65, 55, 76], "LDA": [71, 68, 91], "HSE06": [74, 61, 83]}, "Hill_bulk_and_shear_moduli_GPa": {"r²SCAN+rVV10": [200, 86], "PBEsol": [190, 75], "LDA": [208, 91], "HSE06": [193, 88]}, "gap_eV": {"r²SCAN+rVV10": 4.47, "r²SCAN": 4.53, "PBEsol": 4.03, "LDA": 3.99, "HSE06": 5.71}, "lattice_constants_A": {"r²SCAN+rVV10": [5.193, 5.027, 5.074], "r²SCAN": [5.216, 5.037, 5.087], "PBEsol": [5.192, 5.027, 5.073], "LDA": [5.14, 4.987, 5.03], "HSE06": [5.209, 5.044, 5.09]}, "no_value": {"r²SCAN": "It's unstable against some strain, so nothing that rests on its stiffness is given."}, "what_explains_them_in_r²SCAN+rVV10": {"volume_per_cation_site_A3": 33.11, "density_g_per_cm3": 9.942, "by_element": {"Li": {"coordination": 4.1, "bond_A": 2.036, "bader_charge_e": 0.91, "mean_born_charge_e": 1.16, "shift_against_O_pm_per_MV_per_cm": 1.8, "shift_against_O_pm_per_percent_of_strain": -1.58}, "Hf": {"coordination": 6.5, "bond_A": 2.12, "bader_charge_e": 2.72, "mean_born_charge_e": 5.12, "shift_against_O_pm_per_MV_per_cm": 1.09, "shift_against_O_pm_per_percent_of_strain": -0.44}, "O": {"coordination": 3.4, "bond_A": 2.118, "bader_charge_e": -1.37, "mean_born_charge_e": -2.55}}, "largest_shear_stress_that_the_held_shape_leaves_GPa": 1.1, "anions'_mean_polar_shift_A": 0.212, "vacancies'_and_guest_anions'_sites": [{"what": "anion vacancy", "bonded_sites": ["Hf", "Hf", "Li"], "nearest_dopant_A": 2.2, "nearest_vacancy_A": 3.0}, {"what": "anion vacancy", "bonded_sites": ["Hf", "Hf", "Li"], "nearest_dopant_A": 2.0, "nearest_vacancy_A": 5.1}, {"what": "anion vacancy", "bonded_sites": ["Hf", "Hf", "Li"], "nearest_dopant_A": 2.0, "nearest_vacancy_A": 3.0}], "effective_polar_frequency_per_cm": 278, "ions'_part_of_the_permittivity_33": {"linear": 23.9, "between fields of ±1 MV/cm": 24.7}, "with_the_ions_clamped": {"e33_C_per_m2": 0.47, "C33_GPa": 449}, "ions'_part_of_e33_C_per_m2": {"linear": -0.92, "between strains of ±0.5%": -0.92}}}, "tetragonal (P4₂/nmc)": {"mean_static_permittivity": {"r²SCAN+rVV10": 34.3, "r²SCAN": 27.9, "PBEsol": 28.6, "LDA": 34.4, "HSE06": 28.1}, "static_permittivity's_principal_values": {"r²SCAN+rVV10": [23.0, 24.5, 55.5], "r²SCAN": [23.5, 27.6, 32.7], "PBEsol": [23.8, 28.0, 34.0], "LDA": [22.3, 23.8, 57.2], "HSE06": [22.2, 29.3, 32.9]}, "mean_optical_permittivity": {"r²SCAN+rVV10": 4.57, "r²SCAN": 4.54, "PBEsol": 4.94, "LDA": 4.97, "HSE06": 4.27}, "Hill_bulk_and_shear_moduli_GPa": {"r²SCAN+rVV10": [189, 64]}, "gap_eV": {"r²SCAN+rVV10": 4.69, "r²SCAN": 4.69, "PBEsol": 4.12, "LDA": 4.11, "HSE06": 5.87}, "lattice_constants_A": {"r²SCAN+rVV10": [5.097, 5.087, 5.074], "r²SCAN": [5.112, 5.1, 5.088], "PBEsol": [5.095, 5.085, 5.074], "LDA": [5.05, 5.041, 5.029], "HSE06": [5.111, 5.101, 5.089]}, "share_of_Hf_and_Zr_with_eight_bonds_of_those_that_vacancies_allow": {"r²SCAN+rVV10": 0.48, "r²SCAN": 0.48, "PBEsol": 0.48, "LDA": 0.48, "HSE06": 0.48}, "what_explains_them_in_r²SCAN+rVV10": {"volume_per_cation_site_A3": 32.89, "density_g_per_cm3": 10.01, "by_element": {"Li": {"coordination": 4.3, "bond_A": 2.043, "bader_charge_e": 0.91, "mean_born_charge_e": 1.14, "shift_against_O_pm_per_MV_per_cm": 1.41}, "Hf": {"coordination": 6.7, "bond_A": 2.131, "bader_charge_e": 2.73, "mean_born_charge_e": 5.16, "shift_against_O_pm_per_MV_per_cm": 1.28}, "O": {"coordination": 3.5, "bond_A": 2.13, "bader_charge_e": -1.37, "mean_born_charge_e": -2.58}}, "largest_shear_stress_that_the_held_shape_leaves_GPa": 1.7, "anions'_mean_tetragonal_shift_along_a_b_c_A": [0.17, 0.07, 0.05], "vacancies'_and_guest_anions'_sites": [{"what": "anion vacancy", "bonded_sites": ["Hf", "Hf", "Hf", "Li"], "nearest_dopant_A": 2.1, "nearest_vacancy_A": 3.2}, {"what": "anion vacancy", "bonded_sites": ["Hf", "Hf", "Hf", "Li"], "nearest_dopant_A": 2.1, "nearest_vacancy_A": 5.7}, {"what": "anion vacancy", "bonded_sites": ["Hf", "Hf", "Hf", "Li"], "nearest_dopant_A": 2.1, "nearest_vacancy_A": 3.2}], "effective_polar_frequency_per_cm": 224, "ions'_part_of_the_permittivity_33": {"linear": 31.3, "between fields of ±1 MV/cm": 31.3}}}, "monoclinic (P2₁/c)": {"mean_static_permittivity": {"r²SCAN+rVV10": 16.3, "r²SCAN": 16.7, "PBEsol": 17.2, "LDA": 16.4, "HSE06": 16.2}, "static_permittivity's_principal_values": {"r²SCAN+rVV10": [14.2, 17.0, 17.8], "r²SCAN": [14.5, 17.5, 18.1], "PBEsol": [14.9, 18.0, 18.7], "LDA": [14.2, 17.1, 17.9], "HSE06": [14.2, 16.8, 17.4]}, "mean_optical_permittivity": {"r²SCAN+rVV10": 4.4, "r²SCAN": 4.37, "PBEsol": 4.75, "LDA": 4.78, "HSE06": 4.1}, "Hill_bulk_and_shear_moduli_GPa": {"r²SCAN+rVV10": [202, 92]}, "gap_eV": {"r²SCAN+rVV10": 4.13, "r²SCAN": 4.22, "PBEsol": 3.72, "LDA": 3.64, "HSE06": 5.34}, "lattice_constants_A": {"r²SCAN+rVV10": [5.282, 5.108, 5.139], "r²SCAN": [5.298, 5.123, 5.15], "PBEsol": [5.28, 5.108, 5.144], "LDA": [5.231, 5.062, 5.104], "HSE06": [5.299, 5.132, 5.148]}, "what_explains_them_in_r²SCAN+rVV10": {"angles_deg": [90.0, 90.0, 99.3], "volume_per_cation_site_A3": 34.21, "density_g_per_cm3": 9.624, "by_element": {"Li": {"coordination": 4.7, "bond_A": 2.073, "bader_charge_e": 0.91, "mean_born_charge_e": 1.15, "shift_against_O_pm_per_MV_per_cm": 0.83}, "Hf": {"coordination": 6.5, "bond_A": 2.114, "bader_charge_e": 2.71, "mean_born_charge_e": 5.03, "shift_against_O_pm_per_MV_per_cm": 0.49}, "O": {"coordination": 3.4, "bond_A": 2.116, "bader_charge_e": -1.36, "mean_born_charge_e": -2.51}}, "largest_shear_stress_that_the_held_shape_leaves_GPa": 0.3, "vacancies'_and_guest_anions'_sites": [{"what": "anion vacancy", "bonded_sites": ["Hf", "Hf", "Li"], "nearest_dopant_A": 2.1, "nearest_vacancy_A": 2.8}, {"what": "anion vacancy", "bonded_sites": ["Hf", "Hf", "Li"], "nearest_dopant_A": 2.0, "nearest_vacancy_A": 4.7}, {"what": "anion vacancy", "bonded_sites": ["Hf", "Hf", "Li"], "nearest_dopant_A": 2.0, "nearest_vacancy_A": 2.8}], "effective_polar_frequency_per_cm": 346, "ions'_part_of_the_permittivity_33": {"linear": 12.5, "between fields of ±1 MV/cm": 12.5}}}}, "changes": {"from": "HfO2, stress-free", "the polar phase's mean static permittivity": {"r²SCAN+rVV10": 2.8, "r²SCAN": 4.4, "PBEsol": 3.4, "LDA": 2.5, "HSE06": 2.1, "methods_agree_on_the_sign": "yes"}, "the polar phase's e33, in C/m²": {"r²SCAN+rVV10": 0.94, "PBEsol": 0.82, "LDA": 1.09, "HSE06": 0.84, "methods_agree_on_the_sign": "yes"}, "the polar phase's d33 with its plane clamped, in pm/V": {"r²SCAN+rVV10": 2.46, "PBEsol": 2.27, "LDA": 2.78, "HSE06": 2.05, "methods_agree_on_the_sign": "yes"}, "the tetragonal phase's mean static permittivity": {"r²SCAN+rVV10": -45.3, "r²SCAN": -94.2, "PBEsol": -56.8, "LDA": -21.8, "HSE06": -53.2, "methods_agree_on_the_sign": "yes"}, "the monoclinic phase's mean static permittivity": {"r²SCAN+rVV10": -1.0, "r²SCAN": -0.9, "PBEsol": -1.0, "LDA": -1.1, "HSE06": -0.8, "methods_agree_on_the_sign": "yes"}}, "r²SCAN+rVV10_structure_of_the_polar_phase": {"cell_A": [[10.386, 0.0, 0.0], [0.0, 10.053, 0.0], [0.0, 0.0, 10.149]], "fractional_positions": {"Li": "0.9845 0.9540 0.0097; 0.7801 0.4898 0.7082", "Hf": "0.9822 0.9888 0.5133; 0.0116 0.7582 0.7592; 0.0175 0.7606 0.2503; 0.9761 0.4925 0.9890; 0.9840 0.4998 0.4951; 0.0232 0.2774 0.7399; 0.9967 0.2580 0.2563; 0.7476 0.9761 0.7491; 0.7726 0.9975 0.2543; 0.7448 0.7691 0.0150; 0.7325 0.7559 0.4954; 0.7661 0.4966 0.2523; 0.7422 0.2557 0.0076; 0.7403 0.2608 0.5125; 0.4865 0.9928 0.9979; 0.4816 0.9971 0.4986; 0.4931 0.7587 0.7363; 0.5134 0.7583 0.2492; 0.4941 0.4901 0.0053; 0.4885 0.4871 0.5041; 0.5246 0.2629 0.7543; 0.5202 0.2593 0.2560; 0.2536 0.9940 0.7585; 0.2631 0.9889 0.2516; 0.2309 0.7599 0.0008; 0.2293 0.7593 0.5018; 0.2719 0.4958 0.7497; 0.2639 0.4889 0.2452; 0.2494 0.2608 0.9901; 0.2338 0.2547 0.4928", "O": "0.8591 0.8705 0.8762; 0.8754 0.8505 0.6292; 0.8677 0.8613 0.3811; 0.8782 0.8498 0.1359; 0.9167 0.5973 0.8273; 0.8170 0.5906 0.5440; 0.9356 0.5910 0.3136; 0.8128 0.5918 0.0681; 0.8920 0.3116 0.8846; 0.8928 0.3611 0.6168; 0.8626 0.3565 0.3731; 0.8851 0.3712 0.1277; 0.8352 0.1026 0.6186; 0.9226 0.1012 0.3570; 0.8554 0.1188 0.1113; 0.6100 0.8542 0.8714; 0.6236 0.8890 0.6241; 0.6117 0.8951 0.3740; 0.6378 0.9043 0.1222; 0.5714 0.6550 0.5783; 0.6824 0.6664 0.3151; 0.5723 0.6611 0.0707; 0.6190 0.3791 0.8883; 0.6344 0.3876 0.6276; 0.6191 0.3956 0.3799; 0.6370 0.3918 0.1328; 0.6805 0.1307 0.8524; 0.5806 0.1461 0.5899; 0.6772 0.1550 0.3404; 0.5729 0.1526 0.0871; 0.3605 0.8595 0.8726; 0.3733 0.8633 0.6223; 0.3644 0.8542 0.3740; 0.3883 0.8589 0.1213; 0.4487 0.5887 0.8245; 0.3265 0.6001 0.5797; 0.4325 0.5885 0.3198; 0.3177 0.5866 0.0700; 0.3716 0.3601 0.8730; 0.3878 0.3542 0.6259; 0.3647 0.3584 0.3743; 0.3890 0.3540 0.1247; 0.4228 0.0989 0.8302; 0.3179 0.0955 0.5773; 0.4242 0.0976 0.3297; 0.3110 0.0902 0.0724; 0.1128 0.8893 0.8791; 0.1282 0.8957 0.6306; 0.1145 0.8948 0.3816; 0.1391 0.8841 0.1338; 0.1854 0.6604 0.8203; 0.0675 0.6607 0.5783; 0.1828 0.6535 0.3291; 0.0712 0.6465 0.0760; 0.1259 0.4061 0.8680; 0.1421 0.3974 0.6196; 0.1112 0.3914 0.3682; 0.1309 0.3532 0.1175; 0.1558 0.1523 0.8413; 0.0762 0.1563 0.5802; 0.1699 0.1542 0.3147"}}, "notes_on_the_results": {"doubts": ["In r²SCAN the polar cell would deform if it were wholly free, so its permittivity is only that of a held cell.", "The polar phase's softest strain has a modulus of 49 GPa in r²SCAN+rVV10, 35 GPa in PBEsol, 66 GPa in LDA and 57 GPa in HSE06, so the constants d that involve it are uncertain.", "In every method the tetragonal cell has distorted with the cell's own period, and only 48% of the Hf and Zr that could have eight bonds keep them. That can halve its permittivity."]}, "run_times": ["one phase's search with PET-MAD, and its r²SCAN+rVV10 relaxations in our DFT code, 6 runs (93 atoms): 1,325 to 10,308 s each on 4 vCPUs (AMD EPYC).", "r²SCAN+rVV10 relaxations and responses to fields and strains, for 3 phases, in our DFT code (93 atoms): 3,835 s on 16 vCPUs (AMD EPYC).", "the phases relaxed again in r²SCAN, in our DFT code, with steps from PET-MAD (93 atoms): 246 s on 8 vCPUs (Intel Xeon).", "r²SCAN relaxations and responses to fields and strains, for 3 phases, in our DFT code (93 atoms): 1,781 s on 16 vCPUs (AMD EPYC).", "the phases relaxed again in PBEsol, in our DFT code, with steps from PET-MAD (93 atoms): 133 s on 8 vCPUs (Intel Xeon).", "PBEsol relaxations and responses to fields and strains, for 3 phases, in our DFT code (93 atoms): 1,272 s on 16 vCPUs (AMD EPYC).", "the phases relaxed again in LDA, in our DFT code, with steps from PET-MAD (93 atoms): 219 s on 8 vCPUs (Intel Xeon).", "LDA relaxations and responses to fields and strains, for 3 phases, in our DFT code (93 atoms): 1,147 s on 16 vCPUs (AMD EPYC).", "HSE06 relaxations and responses to fields and strains, for 3 phases, in our DFT code (93 atoms): 560 s on one H100."]}